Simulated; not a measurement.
{"formula": "CuIBr", "space_group": "P2_1/c", "property": "orbital make-up of the electronic states", "method": {"name": "r²SCAN+U+rVV10 (U = 3 eV on Cu), with Löwdin's projections of the states", "program": "our DFT code", "known_error": "In our tests on eleven compounds of Cr to Ni, VASP's U, which acts on other orbitals than our DFT code's, gave the d states 1 to 9 points more of the valence edge, in one made the lowest empty state another band's, and moved the d states' centre up by up to 0.4 eV and the anion's p down by up to 0.6 in the five where those were compared, while another choice of orbitals often changes a share by 10 to 60% of itself."}, "notes": ["Our DFT code projects the states on free atoms' orbitals, made orthogonal by Löwdin's method, and our own script averages over energy, so counts and shares are approximate.", "A shell's centre is the mean energy of the middle 80% of its filled states, over all its element's atoms, and its marks are the means around their 10% and 90% points. Its count includes its share of the bonds, so a formally empty shell has one too.", "Energies are from the Fermi level, and states are counted down to −12 eV, or −17 for I 5p and Br 4p. A shell may have gaps between its marks, so its centre is a mean and needn't be a level. Weight in a distant band can pull a mark far out, and the centre too.", "The U lowers the filled states of the shell that it acts on and raises the empty ones, so these figures depend on its size.", "Densities of states are of both spins, and are converged to about 5%, except beside narrow peaks and in dips. Those at the Fermi level are averaged over about 0.1 eV, so beside a steep edge they take in its tail.", "The rest of the states lies in shells that aren't named, such as most elements' outer s, or in no orbital, as between the atoms. Most metals' empty p shells aren't projected on, so their neighbours' counts and shares take in part of that weight.", "These states are calculated without spin–orbit coupling, which would split Br 4p and I 5p."], "caution": "The crystal's structure or ground state is in some doubt; see the notes after the results.", "structure": {"cell": {"a": 7.253, "b": 6.157, "c": 7.879, "beta": 94.76}, "sites": [["Cu", "4e", 0.143, 0.1061, 0.1565], ["I", "4e", 0.4883, 0.1141, 0.237], ["Br", "4e", 0.0124, 0.7545, 0.6043]], "relaxed_in": "r²SCAN+U+rVV10 (U = 3 eV on Cu)", "starting_structure": "a calculated one from the Alexandria database"}, "values": {"filled_shells": {"Cu 3d": {"electrons_per_atom": 9.8, "centre_eV": -2.07, "lower_mark_eV": -3.6, "upper_mark_eV": -0.6}, "I 5p": {"electrons_per_atom": 5.1, "centre_eV": -2.38, "lower_mark_eV": -4.6, "upper_mark_eV": -0.5}, "Br 4p": {"electrons_per_atom": 5.5, "centre_eV": -2.83, "lower_mark_eV": -4.7, "upper_mark_eV": -0.4}}, "states_at_the_fermi_level_per_eV_per_atom": 0.64, "mean_states_per_eV_per_atom_in_ranges_from_the_fermi_level": {"−1.5 to 0 eV": 1.37, "−0.3 to 0 eV": 1.03, "0 to 0.3 eV": 0.38, "0 to 1.5 eV": 0.14}, "shares_at_the_fermi_level_percent": {"Br 4p": 41, "Cu 3d": 36, "I 5p": 21, "the rest": 2}, "states_at_the_fermi_level_per_eV_per_atom_of_its_element": {"Cu 3d": 0.69, "I 5p": 0.41, "Br 4p": 0.79}}, "ground_state": {"method": "r²SCAN+U+rVV10", "program": "our DFT code", "energy_above_hull_meV_per_atom": 58, "magnetic_order": "none"}, "notes_on_the_results": {"notes": ["Within 1.5 eV of the Fermi level the density of states, per eV and atom and averaged over about 0.1 eV, is highest (1.75) at −0.45 eV. Within 1.5 eV of the Fermi level it is lowest (0.076) at +1.10 eV.", "The remaining notes are on the crystal's structure and ground state.", "The crystal comes out as a metal with its U, which suits insulators: a U favours moments, and an order of charges or orbitals that would open a gap can be missed."]}, "run_times": {"this_property": ["Our DFT code, r²SCAN+U+rVV10 single point with density of states (12 atoms, 150 k-points, 891-point k-mesh for the density of states): 1.7 min on 16 vCPUs (Intel Xeon)."]}}